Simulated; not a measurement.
{"formula": "Rb3Li2GaF9", "space_group": "P-3m1", "property": "band gap", "method": {"name": "HSE06, without phonons or spin–orbit coupling", "program": "The DFT code, with its own PAW data", "known_error": "We have no test on such magnets, and in our tests on 44 magnetic insulators of 3d metals HSE06 missed the measured gap by 0.7 eV on average."}, "notes": ["The remaining notes are on the crystal's structure and ground state.", "r²SCAN can give a metal moments that are too large, or that the real one lacks, and can choose the wrong order."], "caution": "The crystal's structure or ground state is in some doubt; see the notes after the results.", "structure": {"cell": {"a": 5.705, "c": 7.209}, "sites": [["Rb", "1a", 0, 0, 0], ["Rb", "2d", "1/3", "2/3", 0.3263], ["Li", "2d", "1/3", "2/3", 0.812], ["Ga", "1b", 0, 0, 0.5], ["F", "3e", 0.5, 0, 0], ["F", "6i", 0.1577, 0.8423, 0.6528]], "relaxed_in": "r²SCAN", "starting_structure": "a calculated one from the Alexandria database"}, "values": {"band_gap_eV": 0.26, "gap_type": null, "least_direct_gap_eV": null, "sizes_of_the_largest_moments_within_atomic_spheres_μB": {"F": 0.34}}, "ground_state": {"method": "r²SCAN", "program": "dft", "energy_above_hull_meV_per_atom": 44, "band_gap_eV": 0.0, "magnetic_order": "ferromagnetic", "kind_of_order_is_decided_in_this_method": false}, "notes_on_the_results": {"notes": ["By itself the majority spin has a gap of 9.31 eV, and the minority spin one of 0.26.", "The band edges were sought over the whole zone, but the least direct gap wasn't.", "HSE06's state is the lowest that the DFT code found in a search among other orbitals, spin states and valences, in the ground state's cell and magnetic order.", "It lies 1.4 meV per atom below the state that HSE06 reaches without a search, which has no gap.", "So the result hangs on a very small difference in energy.", "Its orbitals appear to be complex ones, which carry currents even without spin–orbit coupling, since the DFT code gave up the symmetry between k and −k for them.", "Exact exchange can favour those in a structure that is held symmetric, whereas a distortion might favour real orbitals, with another gap.", "The search can miss a lower state, and doesn't try orders of the charges or orbitals that need a larger cell.", "The gap is from a k-mesh of 100 points, and changes by under 1% on one of 294.", "The remaining notes are on the crystal's structure and ground state.", "The magnetic order is undecided, since the lowest states are too close to rank with confidence.", "The ground state's Fermi level lies about 0.2 eV below a gap of about 7.4 eV, with 1 hole between them for every 15 atoms. The crystal's carriers and moments are those of holes in its anions' p bands. A functional without exact exchange spreads such holes too far, and so can a hybrid on the same symmetric structure. A real crystal would probably trap them, on single anions or in bonds between two, and not be a magnetic metal."]}, "run_times": {"this_property": ["HSE06 single point (15 atoms, 100 k-points, spin-polarised): 4.1 min on 16 vCPUs (Intel Xeon).", "HSE06 search for a lower state of the electrons (15 atoms, 100 k-points, spin-polarised): 70 min on 16 vCPUs (Intel Xeon).", "HSE06 single point with a search for the band edges (15 atoms, 100 k-points, spin-polarised): 25 min on 16 vCPUs (Intel Xeon).", "HSE06 single point with a search for the band edges, on a denser k-mesh (15 atoms, 294 k-points, spin-polarised): 33 min on 16 vCPUs (Intel Xeon).", "Together these used 35 vCPU-hours."]}}